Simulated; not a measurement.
{"material": "amorphous Si₃₁Ge₂₀Te₄₉", "family": "selector and phase-change alloys", "design": {"base": "Te", "second": "Ge", "second_percent": 20, "third": "Si", "third_percent": 31, "fourth": null, "fourth_percent": 0}, "nominal_atomic_percent": {"Ge": 20.0, "Si": 31.0, "Te": 49.0}, "method": "A learned potential (a NEP) cooled 6 melts of about 100 atoms (starting temperature 1200 K) at 0.7 K/ps, under 0.3 GPa, and another, PET-MAD, annealed them. r²SCAN+rVV10 then relaxed each glass's atoms and volume at 0 K. The melts were cooled under a load, which was chosen to bring six trial glasses near their measured densities. So fast a quench leaves more disorder than a real glass has, and the composition may really crystallise or unmix. VASP then calculated the cells in r²SCAN+rVV10 at one k-point, without spin. A cell counts as relaxed if no force is over 0.15 eV/Å. A learned potential proposes how the ions follow a strain or a field, and directions in which it slides are pinned. That can leave one cell's modulus a fifth too high. The moduli are Voigt's averages, an upper bound. Neighbours are counted within 0.4 Å of the sum of their covalent radii but not across four-membered rings, and their means are over the atoms. The mean bond length averages each kind of bond's median. The formation energy is from the elements' crystals and molecules, whose runs had their own cutoff and k-meshes, with no correction. The electrons' responses are plain r²SCAN's. The spectrum is of independent electrons on a finer mesh, with the empty bands raised by HSE06's shift. Tauc's line is fitted where α is 100,000 to 400,000 per cm. The index is at 1550 nm, from that spectrum alone. The index leaves out the defects' absorption, below the Tauc gap or under 0.25 eV in r²SCAN. A nearly gapless cell's index can be a fifth from the others'.", "check_against_measurements": {"summary": "Against measurements on chalcogenide films and glasses, this method's mean error, and its root-mean-square error in a change, were: density 3% low and 4% (32 cases, and 1 with no value); Young's modulus 14% low and 20% (32 cases); index 7% high and 11% (18 cases); dielectric constant κ 4% high and 24% (8 cases, and 2 with no value); Tauc gap 22% low and 29% (27 cases). Over amorphous materials of all sorts, they were 1% high and 2% for 50 bond lengths, and 1% high and 13% for 53 coordination numbers. Between like materials the Tauc gap did no better than predicting no change. There were too few cases to judge dielectric constant κ. No formation energy or thermal conductivity was compared.", "properties": {"density": {"bar": "met", "least_change_taken_as_resolved": "10%"}, "Young's modulus": {"bar": "missed, with an error in a change of 20%, against a bar of 13% and 44% for predicting no change", "least_change_taken_as_resolved": "22%"}, "refractive index": {"bar": "missed, with an error in a change of 11%, against a bar of 3.5% and 22% for predicting no change", "least_change_taken_as_resolved": "13%"}, "mean bond length": {"bar": "missed, with an error in a change of 2.7% among films, against a bar of 2% and 22% for predicting no change", "least_change_taken_as_resolved": "4%"}, "mean coordination number": {"bar": "missed, with an error in a change of 13% (15% among films), against a bar of 10% and 69% for predicting no change", "least_change_taken_as_resolved": "17%"}}, "failed": {"Tauc gap, between like materials": "an error in a change of 29%, against a bar of 9% and 24% for predicting no change"}}, "remarks": ["Tauc's line is fitted to the cells' mean r²SCAN spectrum of independent electrons, raised by that much, where α is 100,000 to 400,000 cm⁻¹."], "caution": "Some of these results are doubtful; see the notes after them.", "density_g_per_cm3": {"mean": 4.557, "standard_error": 0.032, "cells": 6}, "youngs_modulus_gpa": {"mean": 28.696, "standard_error": 1.038, "cells": 6}, "refractive_index": {"mean": 3.676, "standard_error": 0.042, "cells": 4}, "static_dielectric_constant": {"mean": 16.14, "standard_error": 0.29, "cells": 3}, "tauc_gap_ev": {"mean": 0.891, "standard_error": 0.044, "cells": 4}, "mean_coordination": {"mean": 2.99, "standard_error": 0.007, "cells": 6}, "mean_bond_length_angstrom": {"mean": 2.543, "standard_error": 0.005, "cells": 6}, "formation_energy_ev_per_atom": {"mean": 0.061, "standard_error": 0.003, "cells": 6}, "reuss_lower_bound_on_youngs_modulus_gpa": 26.065, "neighbours": {"Ge": {"Ge": {"number": 0.75, "median_distance_angstrom": 2.525}, "Si": {"number": 0.7, "median_distance_angstrom": 2.424}, "Te": {"number": 2.067, "median_distance_angstrom": 2.701}}, "Si": {"Ge": {"number": 0.452, "median_distance_angstrom": 2.424}, "Si": {"number": 1.57, "median_distance_angstrom": 2.353}, "Te": {"number": 1.978, "median_distance_angstrom": 2.537}}, "Te": {"Ge": {"number": 0.844, "median_distance_angstrom": 2.701}, "Si": {"number": 1.252, "median_distance_angstrom": 2.537}, "Te": {"number": 0.041, "median_distance_angstrom": 2.832}}}, "spectrum": {"note": "Near and below the gap it includes the defect states that so fast a quench leaves.", "photon_energy_ev": [0.4, 0.9, 1.4, 1.9, 2.4, 2.9, 3.4, 3.9], "epsilon_2": [0.074, 1.89, 3.839, 6.404, 9.139, 11.219, 12.446, 13.335]}, "notes_on_the_results": {"remarks": ["Cell 3 gave no response to a field. The electrons didn't reach self-consistency.", "Cell 2's response to a field is kept, but is doubtful. Its gap in r²SCAN is under 0.25 eV on the spectrum's finer mesh, and defect levels often inflate such a cell's ε∞, which here is 11.4.", "Where a cell's gap on that mesh is over 0.25 eV, ε∞ is 11.0, 11.4.", "HSE06's highest filled and lowest empty levels at Γ, which may be a defect's, lie 0.97, 0.64, 0.76, 1.03 eV apart in the cells. It puts the six levels on each side of the gap 0.35 eV further apart, on average, than r²SCAN does.", "The cells' own indices are 3.577, 3.659, 3.780, 3.687, and those cells' mean density is 4.596 g/cm³."]}, "run_times": ["melt and quench on a learned NEP in LAMMPS, and an anneal on PET-MAD-S 1.6, 6 runs (100 atoms): 1,125 to 1,175 s each on 4 vCPUs (AMD EPYC).", "r²SCAN+rVV10 relaxation in VASP, 6 runs (100 atoms): 342 to 1,248 s each on 16 vCPUs (AMD EPYC, Intel Xeon).", "r²SCAN response to a field in VASP, 3 runs (100 atoms): 1,608 to 2,621 s each on 16 vCPUs (AMD EPYC, Intel Xeon).", "r²SCAN+rVV10 force constants in VASP, 3 runs (100 atoms): 417 to 682 s each on 16 vCPUs (AMD EPYC).", "r²SCAN+rVV10 elastic constants in VASP, 6 runs (100 atoms): 580 to 2,929 s each on 16 vCPUs (AMD EPYC, Intel Xeon).", "HSE06 levels in VASP, 4 runs (100 atoms): 132 to 759 s each on 16 vCPUs (AMD EPYC).", "r²SCAN optical spectrum in VASP, 4 runs (100 atoms): 408 to 900 s each on 16 vCPUs (AMD EPYC, Intel Xeon).", "r²SCAN response to a field in VASP, with no result: 6,924 s on 16 vCPUs (AMD EPYC)."]}